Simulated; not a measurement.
{"formula": "CdGa4Sb4Se", "space_group": "R3m", "property": "Seebeck coefficient against doping and temperature", "of": {"carriers": "holes"}, "method": {"name": "Boltzmann equation at a constant relaxation time, on r²SCAN's bands with spin–orbit coupling and without rVV10", "program": "The DFT code and BoltzTraP2 26.3.1", "known_error": "In our tests on 18 doped crystals with gaps under 1 eV in r²SCAN, it missed 76 measured coefficients by 24 μV/K in the median, and nine in ten by under 100. Our checks add no k-points between the lines that a note describes, so a value can occasionally be off by several times what they show, above all where many bands cross near an edge, as in a supercell."}, "notes": ["The undoped values hang on the gap, and the coefficient above all on the assumption that electrons and holes have the same relaxation time. At 300 K they hold only for a perfect crystal, since a real one's defects can outnumber so few carriers.", "Each mass is that of one parabolic band with as many holes and the same conductivity or Seebeck coefficient. Those are of the holes alone, and count the undoped crystal's own among them.", "While one sign of carrier conducts, the coefficient depends on how the relaxation time changes with energy, and not on its length. The second set of values has scattering in proportion to the density of states, which in doped crystals missed measurements by more, nearly always falling short, and sometimes had the wrong sign.", "Doping only moves the Fermi level in the static crystal's bands, which is crude at 10²¹ per cm³. Phonon drag and polarons are left out, and whether the crystal can be so doped or so heated isn't calculated.", "The remaining notes are on the crystal's structure and ground state.", "The ground state's two gaps alone don't show whether spin–orbit coupling has inverted the bands.", "With spin–orbit coupling a gap in r²SCAN+rVV10 is usually too narrow, unless the bands are inverted, so it needn't be nearer the real one than the gap without."], "caution": "Some of these results are doubtful; see the notes after them.", "structure": {"cell": {"a": 4.312, "c": 53.007}, "sites": [["Cd", "3a", 0, 0, 0], ["Ga", "3a", 0, 0, 0.1981], ["Ga", "3a", 0, 0, 0.3986], ["Ga", "3a", 0, 0, 0.5979], ["Ga", "3a", 0, 0, 0.7982], ["Sb", "3a", 0, 0, 0.1481], ["Sb", "3a", 0, 0, 0.5479], ["Sb", "3a", 0, 0, 0.7481], ["Sb", "3a", 0, 0, 0.9478], ["Se", "3a", 0, 0, 0.3526]], "relaxed_in": "r²SCAN+rVV10", "starting_structure": "a calculated one, made by putting other elements into a structure from the Materials Project or the Crystallography Open Database and relaxing it with the learned potential PET-OMat"}, "values": {"net_doping_per_cm3": [1e+18, 1e+19, 1e+20, 1e+21], "seebeck_coefficient_microvolt_per_K": {"300 K": [294, 121, 47, null], "600 K": [257, 212, 98, null], "900 K": [-92, 231, 148, null]}, "seebeck_coefficient_with_scattering_by_density_of_states_microvolt_per_K": {"300 K": [223, 63, 5, null], "600 K": [-185, 112, 19, null], "900 K": [-169, -65, 40, null]}, "seebeck_coefficient_by_axis_microvolt_per_K": {"a": {"300 K": [294, 121, 42, null], "600 K": [284, 209, 93, null], "900 K": [-58, 236, 142, null]}, "c": {"300 K": [291, 146, 118, null], "600 K": [-152, 316, 171, null], "900 K": [-270, 149, 220, null]}}, "conductivity_over_relaxation_time_1e18_per_ohm_m_s": {"300 K": [0.17, 1.3, 5.4, null], "600 K": [0.13, 0.92, 5.3, null], "900 K": [0.42, 0.77, 5.1, null]}, "conductivity_over_relaxation_time_by_axis_1e18_per_ohm_m_s": {"a": {"300 K": [0.25, 1.9, 7.7, null], "600 K": [0.18, 1.3, 7.5, null], "900 K": [0.54, 1.1, 7.1, null]}, "c": {"300 K": [0.0074, 0.053, 0.97, null], "600 K": [0.024, 0.071, 1.1, null], "900 K": [0.2, 0.13, 1.1, null]}}, "undoped_seebeck_coefficient_microvolt_per_K": {"300 K": -259, "600 K": -169, "900 K": -171}, "undoped_seebeck_coefficient_with_scattering_by_density_of_states_microvolt_per_K": {"300 K": -444, "600 K": -223, "900 K": -155}, "undoped_seebeck_coefficient_by_axis_microvolt_per_K": {"a": {"300 K": -186, "600 K": -133, "900 K": -146}, "c": {"300 K": -516, "600 K": -300, "900 K": -284}}, "undoped_conductivity_over_relaxation_time_1e18_per_ohm_m_s": {"300 K": 0.0036, "600 K": 0.12, "900 K": 0.48}, "undoped_conductivity_over_relaxation_time_by_axis_1e18_per_ohm_m_s": {"a": {"300 K": 0.0042, "600 K": 0.14, "900 K": 0.59}, "c": {"300 K": 0.0024, "600 K": 0.074, "900 K": 0.26}}, "undoped_carriers_of_each_sign_per_cm3": {"300 K": 4300000000000000.0, "600 K": 2.2e+17, "900 K": 1.5e+18}, "fermi_level_below_the_valence_band_top_eV": {"300 K": [-0.03, 0.05, 0.21, null], "600 K": [-0.12, 0.0, 0.19, null], "900 K": [-0.2, -0.07, 0.16, null]}, "conductivity_mass_in_electron_masses": {"300 K": [0.17, 0.22, 0.52, null], "600 K": [0.27, 0.31, 0.53, null], "900 K": [0.38, 0.4, 0.55, null]}, "seebeck_mass_in_electron_masses": {"300 K": [0.21, 0.21, 0.34, null], "600 K": [0.24, 0.25, 0.38, null], "900 K": [0.31, 0.32, 0.43, null]}, "highest_power_factor_over_relaxation_time_1e10_W_per_m_K2_s": {"300 K": 2.6, "600 K": 8.7, "900 K": 18}, "doping_at_that_power_factor_per_cm3": {"300 K": 5e+20, "600 K": 5e+20, "900 K": 7e+20}, "seebeck_coefficient_at_that_power_factor_microvolt_per_K": {"300 K": 37, "600 K": 64, "900 K": 81}, "with_a_coefficient_of_at_least_100_microvolt_per_K": {"highest_power_factor_over_relaxation_time_1e10_W_per_m_K2_s": {"300 K": 2.1, "600 K": 5.0, "900 K": 17}, "doping_at_that_power_factor_per_cm3": {"300 K": 5e+18, "600 K": 9e+19, "900 K": 4e+20}, "seebeck_coefficient_at_that_power_factor_microvolt_per_K": {"300 K": 168, "600 K": 100, "900 K": 100}}, "gap_of_these_bands_eV": 0.26}, "ground_state": {"method": "r²SCAN+rVV10", "program": "dft", "energy_above_hull_meV_per_atom": 7, "magnetic_order": "none"}, "notes_on_the_results": {"notes": ["The undoped crystal's own electrons and holes change the coefficient by 10 μV/K or more up to 10¹⁸ per cm³ at 600 K and up to 10¹⁹ at 900 K, and the second set's often at heavier doping and lower temperature too. Those values, of which some even have their sign reversed, hang on the gap, and on giving electrons and holes the same relaxation time. r²SCAN usually makes a gap too narrow. HSE06 gives these bands a gap of 0.60 eV.", "The bands have a gap of 0.26 eV, against a gap of 0.47 eV without spin–orbit coupling.", "The sums count the calculated bands' states within 1.2 eV of the band edges, with BoltzTraP2's limit on the Fermi function's argument (fd._FD_XMAX) set to 60. For the second set, our script finds the mean squared velocity at each energy in bins of 0.005 meV, on up to eight randomly shifted k-meshes.", "BoltzTraP2 interpolated the bands from 578 k-points that symmetry leaves distinct, and misses further points near the edges by about 1 meV. The crystal's lattice planes lie up to 17.7 Å apart, so each k-point near a band edge was put on a line of 16 across the zone, at right angles to those planes. As a check, the sums were repeated with lines of half as many, and with a Fourier series that is smoother from one line to the next, and on a coarser mesh of the interpolated bands, each time with other random shifts. That changes the given tables of Seebeck coefficients and conductivities by 3% or less, with a coefficient's size taken as at least 86 μV/K and at most 500.", "A null Seebeck coefficient at one doping is where the Fermi level would lie over 0.5 eV beyond the gap, which wasn't calculated.", "The values without an axis are for grains of all orientations side by side. It can conduct under 5% as well along c as it does at best, so the coefficient there is of little use, and a few carriers of the other sign can set it.", "The highest power factor is sought among the dopings of 10¹⁷ to 10²¹ per cm³ that give the coefficient the carriers' own sign, and leave the Fermi level within 0.5 eV of the gap. At 900 K it is still rising at one of those limits. At 300, 600 and 900 K its coefficient is under 100 μV/K in size, so the carriers' own conduction of heat would leave a poor thermoelectric.", "The remaining notes are on the crystal's structure and ground state.", "In r²SCAN+rVV10, a gap as narrow as this crystal's is often half the real one, or less."]}, "run_times": {"this_property": ["r²SCAN single point, 2 runs (10 atoms): 5 s (49 k-points) and 10 s (169 k-points) on 4 vCPUs (AMD EPYC 9R45).", "r²SCAN single point with band energies, 2 runs (10 atoms, 100 k-points): 11 s (bands at 20 k-points) and 19 s (bands at 55 k-points) on 4 vCPUs.", "r²SCAN+SOC single point with band energies, 6 runs (10 atoms, 100 k-points): from 23 s (bands at 11 k-points) to 3.2 min (bands at 246 k-points) on 16 vCPUs, summing to 8.0 min.", "BoltzTraP2, band interpolation and Boltzmann transport, 4 runs (10 atoms, 26 bands): from 43 s to 1.9 min (both of those: 578 irreducible k-points) on 4 vCPUs (AMD EPYC), summing to 4.5 min.", "Together these used 2.5 vCPU-hours."]}}